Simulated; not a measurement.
{"formula": "DyPd2Sn", "space_group": "Fm-3m", "property": "surface energy and work function", "of": {"face": "(1 1 0)", "termination": "DyPd2Sn, with DyPd2Sn at 2.38 Å beneath it as cut"}, "method": {"name": "r²SCAN on a slab", "program": "our DFT code", "known_error": "In our r²SCAN tests, work functions were 0.2 eV too low on average and up to 0.7 (37 faces of 16 crystals), and five elements' mean surface energies within 21% of measurement; compounds' are untested."}, "notes": ["The surface stress is rough: in our test on one face of a metal, it went from 0.8 to 1.9 N/m with the mesh and the thickness.", "The cut breaks 12.5 Dy–Pd (2.92 Å), 12.5 Dy–Sn (3.37 Å), 12.5 Pd–Pd (3.37 Å) and 12.5 Pd–Sn (2.92 Å) bonds per nm², for the two new faces together.", "The slab is bare and stoichiometric. A learned potential (PET-OMat) chose its cut and starting positions, from which r²SCAN relaxed it. A reconstruction may have been missed, and no other thickness was tried.", "The values leave out spin–orbit coupling.", "The remaining notes are on the crystal's structure and ground state.", "A real form can lie above another if it is made at high pressure or temperature. DFT can also misrank two forms, as r²SCAN puts rutile above anatase, and hcp Co above bcc.", "Dy is calculated as trivalent, with its 4f electrons held in the core, so their moment and levels are left out. Its PAW file is pslibrary's, regenerated with an added f projector that was set by agreement with VASP.", "The ground state's values with spin–orbit coupling are our DFT code's without it, plus the changes that VASP finds in r²SCAN, since our DFT code can't add it with our PAW files that hold 4f electrons in the core."], "caution": "The crystal's structure or ground state is in some doubt; see the notes after the results.", "structure": {"cell": {"a": 6.735}, "sites": [["Dy", "4a", 0, 0, 0], ["Pd", "8c", 0.25, 0.25, 0.25], ["Sn", "4b", 0.5, 0.5, 0.5]], "relaxed_in": "r²SCAN", "starting_structure": "a measured one from the Crystallography Open Database", "slab": {"atoms": 28, "thickness_A": 16.7, "surface_cell": {"a": 4.76, "b": 6.74, "gamma": 90.0}}}, "values": {"surface_energy_J_per_m2": 1.07, "work_function_eV": 3.49, "tensile_surface_stress_averaged_over_directions_N_per_m": 2.7, "outer_atoms_move_out_from_slab_middle_A": {"Dy": 0.2, "Pd": -0.14, "Sn": 0.02}}, "ground_state": {"method": "r²SCAN", "program": "our DFT code", "energy_above_hull_meV_per_atom": 15, "magnetic_order_without_4f_moments": "none"}, "notes_on_the_results": {"notes": ["The remaining notes are on the crystal's structure and ground state.", "The crystal lies 15 meV per atom above another structure of this formula, one from OQMD in space group P6_3/mmc."]}, "run_times": {"this_property": ["The learned potential PET-OMat, first guess at the structure, which DFT may not use (4 atoms): 8 s on 4 vCPUs (Intel Xeon).", "The learned potential PET-OMat, screening and relaxations of candidate slabs, 3 runs (at most 112 atoms): from 29 s (1 face) to 2.3 min (8 faces) on 16 vCPUs, summing to 3.9 min.", "Our DFT code, r²SCAN relaxation in a fixed cell, 6 runs (cell with vacuum): from 18 s (16 atoms, 64 k-points, 5 steps) to 89 s (40 atoms, 32 k-points, 6 steps) on 16 vCPUs (AMD EPYC), summing to 5.2 min.", "Our DFT code, r²SCAN single point, 8 runs: from 20 s (16 atoms, 144 k-points, cell with vacuum) to 2.5 min (40 atoms, 72 k-points, cell with vacuum) on 16 vCPUs (AMD EPYC), summing to 7.0 min.", "Our DFT code, r²SCAN single point, 3 runs (4 atoms): from 35 s (2,448 k-points) to 73 s (3,024 k-points) on 4 vCPUs (AMD EPYC), summing to 2.5 min.", "Together these used 4.5 vCPU-hours.", "These runs were for 6 cuts of its faces together."]}}